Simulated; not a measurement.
{"material": "amorphous Al₀.₇Ta₀.₃O₁.₅₄N₀.₁₇ on 4H-SiC", "family": "amorphous insulators on GaN and silicon carbide", "design": {"channel": "4H-SiC", "host": "Al", "guest": "Ta", "share": 0.3, "nitrogen": 0.1}, "what": "one periodic stack of amorphous Al₀.₇Ta₀.₃O₁.₅₄N₀.₁₇ and 4H-SiC(0001), with two interfaces", "formula": "Al28Ta12C120H24N8O72Si120", "method": "Quenched from the melt with the learned potential PET-MAD, and partly relaxed in r²SCAN with the channel's inner planes held. The barriers use this stack's line-up, HSE06 edges for the channel, and dielectric-dependent PBE0 edges for the vibrating glass. The channel is two mirrored halves, whose backs are capped with hydrogen and face each other across a gap.", "check_against_measurements": {"summary": "Barriers for holes were compared with 18 photoemission values from three groups, mostly of simple oxides on GaN. A change of insulator within one group's values was 0.63 eV off, against 1.03 eV for predicting no change, but among the metal oxides alone it was hardly better than predicting no change. Barriers for electrons failed the same check (1.6 eV off, no better than no change), and oxynitrides, the interface's own dipole and the other properties are unchecked.", "properties": {"barrier for holes": {"bar": "missed, with an error in a change of 0.63 eV, where 0.5 was allowed and predicting no change gives 1.03", "least_change_taken_as_resolved": "0.65 eV"}}, "failed": {"barrier for electrons": "an error in a change of 1.63 eV, against a bar of 0.50 and 1.60 for predicting no change"}}, "known_limit": "Against 12 measured cases on GaN and SiC, ten of this method's conduction edges were within about 0.8 eV, as often high as low. MgO's was about 3 eV too low, and that of an oxide of Al and Ti 1.5 eV too high. So a change in the barrier for electrons between insulators was no better than predicting none.", "caveats": ["By our own rule, a cell is partly crystallised if its cations' strongest Bragg peak is over half a perfect crystal's. Glassy ones have 0.15 to 0.4 of it, and some lie between.", "The hybrid's gaps of these glasses can miss those of real films by about 2 eV either way. Silica's is 9.9 eV against a measured 8.9 (Afanas'ev and Stesmans, 2000), and MgO's barriers on GaN are 2.3 eV for holes and 0.1 for electrons, against a measured 1.2 and 2.8 (Supardan and colleagues, 2019)."], "against_photoemission": "This very pair wasn't compared. In the check's Al₂O₃ on 4H-SiC, the insulator's conduction edge over the channel's valence edge is 0.82 eV below one group's measured value, and the barrier for holes is 0.71 eV above one group's measured value. Nitrogen moves the valence edge, and this design may miss by another amount.", "quench_ps": 13.8, "partly_crystallised": false, "strongest_bragg_peak_of_the_cations": 0.216, "barriers_ev": {"electrons": 0.905, "holes": 2.037}, "r2scan_gap_at_one_k_point_ev": 2.788, "largest_force_left_ev_angstrom": 0.077, "structure_from_learned_potential": {"lattice_angstrom": [[9.228, 5.328, 0.0], [-9.228, 5.328, 0.0], [0.0, 0.0, 45.093]], "sites_fractional": [["Si", 0.0047, 0.5061, 0.6076], ["Si", 0.165, 0.8401, 0.6082], ["Si", 0.0005, 0.0074, 0.6077], ["Si", 0.1708, 0.3383, 0.6066], ["Si", 0.3322, 0.6725, 0.6073], ["Si", 0.333, 0.1695, 0.6085], ["Si", 0.4975, 0.4988, 0.6094], ["Si", 0.6625, 0.8338, 0.6078], ["Si", 0.5027, 0.0023, 0.6077], ["Si", 0.6688, 0.3332, 0.6078], ["Si", 0.8321, 0.666, 0.6083], ["Si", 0.8327, 0.1688, 0.6072], ["C", 0.1676, 0.6743, 0.5935], ["C", 0.3342, 0.0034, 0.595], ["C", 0.1685, 0.1703, 0.5932], ["C", 0.3346, 0.5054, 0.5939], ["C", 0.4988, 0.8354, 0.5931], ["C", 0.5006, 0.3339, 0.5946], ["C", 0.6648, 0.6664, 0.5952], ["C", 0.8317, 0.0012, 0.5943], ["C", 0.6675, 0.1674, 0.5932], ["C", 0.8344, 0.5007, 0.594], ["C", 0.9981, 0.8376, 0.5943], ["C", 0.0013, 0.3354, 0.5941], ["Si", 0.1668, 0.6684, 0.5518], ["Si", 0.3334, 0.0005, 0.5523], ["Si", 0.1672, 0.1672, 0.5517], ["Si", 0.3338, 0.5011, 0.552], ["Si", 0.4996, 0.8335, 0.5517], ["Si", 0.4999, 0.3333, 0.5524], ["Si", 0.666, 0.6663, 0.5526], ["Si", 0.8329, 1.0, 0.552], ["Si", 0.6668, 0.1667, 0.5517], ["Si", 0.8334, 0.5, 0.5521], ["Si", 0.9996, 0.834, 0.5522], ["Si", 0.0001, 0.3336, 0.552], ["C", 0.1667, 0.5, 0.538], ["C", 0.3333, 0.8333, 0.538], ["C", 0.1667, 1.0, 0.538], ["C", 0.3333, 0.3333, 0.538], ["C", 0.5, 0.6667, 0.538], ["C", 0.5, 0.1667, 0.538], ["C", 0.6667, 0.5, 0.538], ["C", 0.8333, 0.8333, 0.538], ["C", 0.6667, 1.0, 0.538], ["C", 0.8333, 0.3333, 0.538], ["C", 0.0, 0.6667, 0.538], ["C", 0.0, 0.1667, 0.538], ["Si", 0.1667, 0.5, 0.496], ["Si", 0.3333, 0.8333, 0.496], ["Si", 0.1667, 1.0, 0.496], ["Si", 0.3333, 0.3333, 0.496], ["Si", 0.5, 0.6667, 0.496], ["Si", 0.5, 0.1667, 0.496], ["Si", 0.6667, 0.5, 0.496], ["Si", 0.8333, 0.8333, 0.496], ["Si", 0.6667, 1.0, 0.496], ["Si", 0.8333, 0.3333, 0.496], ["Si", 0.0, 0.6667, 0.496], ["Si", 0.0, 0.1667, 0.496], ["C", 0.1667, 0.6667, 0.4821], ["C", 0.3333, 0.0, 0.4821], ["C", 0.1667, 0.1667, 0.4821], ["C", 0.3333, 0.5, 0.4821], ["C", 0.5, 0.8333, 0.4821], ["C", 0.5, 0.3333, 0.4821], ["C", 0.6667, 0.6667, 0.4821], ["C", 0.8333, 0.0, 0.4821], ["C", 0.6667, 0.1667, 0.4821], ["C", 0.8333, 0.5, 0.4821], ["C", 0.0, 0.8333, 0.4821], ["C", 0.0, 0.3333, 0.4821], ["Si", 0.1667, 0.6667, 0.4402], ["Si", 0.3333, 0.0, 0.4402], ["Si", 0.1667, 0.1667, 0.4402], ["Si", 0.3333, 0.5, 0.4402], ["Si", 0.5, 0.8333, 0.4402], ["Si", 0.5, 0.3333, 0.4402], ["Si", 0.6667, 0.6667, 0.4402], ["Si", 0.8333, 0.0, 0.4402], ["Si", 0.6667, 0.1667, 0.4402], ["Si", 0.8333, 0.5, 0.4402], ["Si", 0.0, 0.8333, 0.4402], ["Si", 0.0, 0.3333, 0.4402], ["C", 1.0, 0.5, 0.4264], ["C", 0.1667, 0.8333, 0.4264], ["C", 0.0, 0.0, 0.4264], ["C", 0.1667, 0.3333, 0.4264], ["C", 0.3333, 0.6667, 0.4264], ["C", 0.3333, 0.1667, 0.4264], ["C", 0.5, 0.5, 0.4264], ["C", 0.6667, 0.8333, 0.4264], ["C", 0.5, 1.0, 0.4264], ["C", 0.6667, 0.3333, 0.4264], ["C", 0.8333, 0.6667, 0.4264], ["C", 0.8333, 0.1667, 0.4264], ["Si", 1.0, 0.5, 0.3844], ["Si", 0.1667, 0.8333, 0.3844], ["Si", 0.0, 0.0, 0.3844], ["Si", 0.1667, 0.3333, 0.3844], ["Si", 0.3333, 0.6667, 0.3844], ["Si", 0.3333, 0.1667, 0.3844], ["Si", 0.5, 0.5, 0.3844], ["Si", 0.6667, 0.8333, 0.3844], ["Si", 0.5, 1.0, 0.3844], ["Si", 0.6667, 0.3333, 0.3844], ["Si", 0.8333, 0.6667, 0.3844], ["Si", 0.8333, 0.1667, 0.3844], ["C", 0.1667, 0.6667, 0.3704], ["C", 0.3333, 0.0, 0.3704], ["C", 0.1667, 0.1667, 0.3704], ["C", 0.3333, 0.5, 0.3704], ["C", 0.5, 0.8333, 0.3704], ["C", 0.5, 0.3333, 0.3704], ["C", 0.6667, 0.6667, 0.3704], ["C", 0.8333, 0.0, 0.3704], ["C", 0.6667, 0.1667, 0.3704], ["C", 0.8333, 0.5, 0.3704], ["C", 0.0, 0.8333, 0.3704], ["C", 0.0, 0.3333, 0.3704], ["H", 0.1667, 0.6667, 0.3467], ["H", 0.3333, 0.0, 0.3467], ["H", 0.1667, 0.1667, 0.3467], ["H", 0.3333, 0.5, 0.3467], ["H", 0.5, 0.8333, 0.3467], ["H", 0.5, 0.3333, 0.3467], ["H", 0.6667, 0.6667, 0.3467], ["H", 0.8333, 0.0, 0.3467], ["H", 0.6667, 0.1667, 0.3467], ["H", 0.8333, 0.5, 0.3467], ["H", 0.0, 0.8333, 0.3467], ["H", 0.0, 0.3333, 0.3467], ["Si", 0.0011, 0.4986, 0.0011], ["Si", 0.1682, 0.8369, 0.9973], ["Si", 0.006, 0.0041, 0.003], ["Si", 0.1713, 0.3363, 0.0001], ["Si", 0.3306, 0.6642, 0.9991], ["Si", 0.3358, 0.1691, 0.9983], ["Si", 0.5033, 0.5002, 0.999], ["Si", 0.6712, 0.8297, 0.9995], ["Si", 0.5032, 0.0001, 0.9987], ["Si", 0.6712, 0.3287, 0.0005], ["Si", 0.8337, 0.6635, 0.9998], ["Si", 0.8357, 0.1626, 0.0019], ["C", 0.1666, 0.6689, 0.0133], ["C", 0.3357, 0.0017, 0.0122], ["C", 0.1734, 0.1712, 0.0144], ["C", 0.3364, 0.502, 0.0138], ["C", 0.5008, 0.8314, 0.012], ["C", 0.5035, 0.3316, 0.0126], ["C", 0.6685, 0.6641, 0.014], ["C", 0.8359, 0.9982, 0.0152], ["C", 0.6683, 0.1634, 0.0145], ["C", 0.8343, 0.4973, 0.0144], ["C", 0.0018, 0.8331, 0.0132], ["C", 0.0025, 0.3326, 0.0141], ["Si", 0.1667, 0.6677, 0.0555], ["Si", 0.3337, 0.0004, 0.055], ["Si", 0.1686, 0.168, 0.0562], ["Si", 0.3342, 0.5008, 0.0556], ["Si", 0.4999, 0.8328, 0.055], ["Si", 0.5004, 0.3327, 0.0553], ["Si", 0.6667, 0.6661, 0.0557], ["Si", 0.8334, 0.9993, 0.0565], ["Si", 0.6665, 0.1659, 0.0562], ["Si", 0.8332, 0.4994, 0.0561], ["Si", 0.0004, 0.8328, 0.0556], ["Si", 0.0007, 0.3334, 0.0561], ["C", 0.1667, 0.5, 0.0697], ["C", 0.3333, 0.8333, 0.0697], ["C", 0.1667, 1.0, 0.0697], ["C", 0.3333, 0.3333, 0.0697], ["C", 0.5, 0.6667, 0.0697], ["C", 0.5, 0.1667, 0.0697], ["C", 0.6667, 0.5, 0.0697], ["C", 0.8333, 0.8333, 0.0697], ["C", 0.6667, 1.0, 0.0697], ["C", 0.8333, 0.3333, 0.0697], ["C", 0.0, 0.6667, 0.0697], ["C", 0.0, 0.1667, 0.0697], ["Si", 0.1667, 0.5, 0.1117], ["Si", 0.3333, 0.8333, 0.1117], ["Si", 0.1667, 1.0, 0.1117], ["Si", 0.3333, 0.3333, 0.1117], ["Si", 0.5, 0.6667, 0.1117], ["Si", 0.5, 0.1667, 0.1117], ["Si", 0.6667, 0.5, 0.1117], ["Si", 0.8333, 0.8333, 0.1117], ["Si", 0.6667, 1.0, 0.1117], ["Si", 0.8333, 0.3333, 0.1117], ["Si", 0.0, 0.6667, 0.1117], ["Si", 0.0, 0.1667, 0.1117], ["C", 0.1667, 0.6667, 0.1257], ["C", 0.3333, 0.0, 0.1257], ["C", 0.1667, 0.1667, 0.1257], ["C", 0.3333, 0.5, 0.1257], ["C", 0.5, 0.8333, 0.1257], ["C", 0.5, 0.3333, 0.1257], ["C", 0.6667, 0.6667, 0.1257], ["C", 0.8333, 0.0, 0.1257], ["C", 0.6667, 0.1667, 0.1257], ["C", 0.8333, 0.5, 0.1257], ["C", 0.0, 0.8333, 0.1257], ["C", 0.0, 0.3333, 0.1257], ["Si", 0.1667, 0.6667, 0.1675], ["Si", 0.3333, 0.0, 0.1675], ["Si", 0.1667, 0.1667, 0.1675], ["Si", 0.3333, 0.5, 0.1675], ["Si", 0.5, 0.8333, 0.1675], ["Si", 0.5, 0.3333, 0.1675], ["Si", 0.6667, 0.6667, 0.1675], ["Si", 0.8333, 0.0, 0.1675], ["Si", 0.6667, 0.1667, 0.1675], ["Si", 0.8333, 0.5, 0.1675], ["Si", 0.0, 0.8333, 0.1675], ["Si", 0.0, 0.3333, 0.1675], ["C", 1.0, 0.5, 0.1814], ["C", 0.1667, 0.8333, 0.1814], ["C", 0.0, 0.0, 0.1814], ["C", 0.1667, 0.3333, 0.1814], ["C", 0.3333, 0.6667, 0.1814], ["C", 0.3333, 0.1667, 0.1814], ["C", 0.5, 0.5, 0.1814], ["C", 0.6667, 0.8333, 0.1814], ["C", 0.5, 1.0, 0.1814], ["C", 0.6667, 0.3333, 0.1814], ["C", 0.8333, 0.6667, 0.1814], ["C", 0.8333, 0.1667, 0.1814], ["Si", 1.0, 0.5, 0.2233], ["Si", 0.1667, 0.8333, 0.2233], ["Si", 0.0, 0.0, 0.2233], ["Si", 0.1667, 0.3333, 0.2233], ["Si", 0.3333, 0.6667, 0.2233], ["Si", 0.3333, 0.1667, 0.2233], ["Si", 0.5, 0.5, 0.2233], ["Si", 0.6667, 0.8333, 0.2233], ["Si", 0.5, 1.0, 0.2233], ["Si", 0.6667, 0.3333, 0.2233], ["Si", 0.8333, 0.6667, 0.2233], ["Si", 0.8333, 0.1667, 0.2233], ["C", 0.1667, 0.6667, 0.2373], ["C", 0.3333, 0.0, 0.2373], ["C", 0.1667, 0.1667, 0.2373], ["C", 0.3333, 0.5, 0.2373], ["C", 0.5, 0.8333, 0.2373], ["C", 0.5, 0.3333, 0.2373], ["C", 0.6667, 0.6667, 0.2373], ["C", 0.8333, 0.0, 0.2373], ["C", 0.6667, 0.1667, 0.2373], ["C", 0.8333, 0.5, 0.2373], ["C", 0.0, 0.8333, 0.2373], ["C", 0.0, 0.3333, 0.2373], ["H", 0.1667, 0.6667, 0.2611], ["H", 0.3333, 0.0, 0.2611], ["H", 0.1667, 0.1667, 0.2611], ["H", 0.3333, 0.5, 0.2611], ["H", 0.5, 0.8333, 0.2611], ["H", 0.5, 0.3333, 0.2611], ["H", 0.6667, 0.6667, 0.2611], ["H", 0.8333, 0.0, 0.2611], ["H", 0.6667, 0.1667, 0.2611], ["H", 0.8333, 0.5, 0.2611], ["H", 0.0, 0.8333, 0.2611], ["H", 0.0, 0.3333, 0.2611], ["O", 0.0099, 0.7566, 0.745], ["O", 0.5775, 0.7273, 0.6975], ["O", 0.7531, 0.8662, 0.7689], ["Ta", 0.9465, 0.0004, 0.8435], ["Al", 0.5227, 0.1944, 0.8184], ["Ta", 0.456, 0.0063, 0.8819], ["O", 0.1855, 0.828, 0.8114], ["O", 0.4349, 0.6087, 0.7534], ["Al", 0.9701, 0.6035, 0.7269], ["O", 0.0304, 0.5247, 0.6427], ["O", 0.3507, 0.2278, 0.7456], ["O", 0.6277, 0.5872, 0.7974], ["Al", 0.421, 0.5882, 0.7144], ["Al", 0.3138, 0.6281, 0.89], ["N", 0.9154, 0.4496, 0.7497], ["O", 0.2983, 0.6523, 0.9627], ["O", 0.3157, 0.6588, 0.6966], ["Al", 0.0085, 0.5533, 0.7843], ["O", 0.6864, 0.3326, 0.8015], ["O", 0.3223, 0.1748, 0.9605], ["O", 0.1499, 0.6143, 0.916], ["O", 0.8285, 0.4806, 0.9097], ["O", 0.5677, 0.9854, 0.6954], ["N", 0.7005, 0.8332, 0.9624], ["Al", 0.3332, 0.3371, 0.6656], ["O", 0.3608, 0.4113, 0.7025], ["O", 0.6475, 0.4543, 0.8527], ["Al", 0.9913, 0.4931, 0.894], ["Al", 0.7135, 0.5091, 0.8147], ["Al", 0.951, 0.3073, 0.7258], ["O", 0.673, 0.3127, 0.6435], ["O", 0.014, 0.0362, 0.6442], ["O", 0.9828, 0.4071, 0.8062], ["Ta", 0.8496, 0.9694, 0.9412], ["O", 0.1764, 0.35, 0.9639], ["O", 0.828, 0.1459, 0.9653], ["Al", 0.0694, 0.9138, 0.7246], ["Al", 0.1654, 0.017, 0.6696], ["Al", 0.1532, 0.5657, 0.6731], ["N", 0.7525, 0.8803, 0.8339], ["O", 0.9655, 0.9066, 0.9179], ["O", 0.0239, 0.0272, 0.9666], ["Al", 0.7641, 0.2881, 0.7698], ["Ta", 0.9977, 0.1937, 0.6705], ["Al", 0.4446, 0.3207, 0.8592], ["O", 0.4978, 0.3587, 0.901], ["O", 0.1445, 0.3638, 0.7426], ["O", 0.2024, 0.6367, 0.7765], ["O", 0.8361, 0.6417, 0.9642], ["O", 0.6485, 0.1887, 0.9077], ["N", 0.0564, 0.0612, 0.7434], ["O", 0.1696, 0.1807, 0.6874], ["O", 0.6451, 0.0191, 0.8662], ["Ta", 0.6454, 0.1791, 0.6752], ["Ta", 0.5026, 0.8133, 0.6734], ["O", 0.5076, 0.2097, 0.6939], ["O", 0.0157, 0.8751, 0.8522], ["Al", 0.2136, 0.2509, 0.727], ["O", 0.0049, 0.3398, 0.9132], ["O", 0.3991, 0.2585, 0.8183], ["O", 0.1811, 0.19, 0.9151], ["O", 0.6421, 0.8355, 0.6437], ["Ta", 0.3423, 0.8513, 0.7903], ["Ta", 0.3765, 0.3599, 0.933], ["O", 0.3828, 0.8666, 0.8523], ["Al", 0.589, 0.7037, 0.7793], ["Ta", 0.921, 0.0483, 0.7709], ["Ta", 0.4228, 0.1162, 0.7315], ["Al", 0.835, 0.4951, 0.9481], ["O", 0.3157, 0.1676, 0.6457], ["O", 0.3985, 0.8136, 0.9085], ["O", 0.2927, 0.4724, 0.913], ["O", 0.4694, 0.6758, 0.8665], ["O", 0.9637, 0.1515, 0.8713], ["Al", 0.2382, 0.2698, 0.8181], ["Ta", 0.1609, 0.0044, 0.9323], ["O", 0.0653, 0.3841, 0.6888], ["O", 0.4757, 0.4747, 0.6448], ["O", 0.8364, 0.1693, 0.6445], ["O", 0.2611, 0.2916, 0.8592], ["O", 0.1807, 0.3389, 0.6434], ["Al", 0.253, 0.4992, 0.7701], ["O", 0.1513, 0.4702, 0.8677], ["N", 0.1812, 0.8584, 0.9586], ["O", 0.9078, 0.1276, 0.7052], ["O", 0.7942, 0.282, 0.7006], ["O", 0.5182, 0.0147, 0.9623], ["O", 0.4928, 0.0305, 0.8043], ["O", 0.6001, 0.1918, 0.7504], ["O", 0.2894, 0.9949, 0.9047], ["Al", 0.1397, 0.305, 0.8876], ["O", 0.341, 0.93, 0.7539], ["O", 0.9969, 0.8683, 0.688], ["O", 0.1517, 0.8553, 0.6453], ["O", 0.329, 0.6835, 0.6441], ["O", 0.6973, 0.3209, 0.9632], ["Al", 0.136, 0.464, 0.9413], ["O", 0.9935, 0.4889, 0.9637], ["Ta", 0.5612, 0.837, 0.8426], ["Al", 0.8064, 0.1643, 0.8859], ["Al", 0.2761, 0.7755, 0.9383], ["O", 0.5149, 0.0032, 0.6439], ["O", 0.9095, 0.6176, 0.8081], ["Al", 0.0076, 0.4425, 0.8426], ["O", 0.8499, 0.3348, 0.8672], ["O", 0.0382, 0.6311, 0.6914], ["O", 0.4839, 0.7761, 0.8017], ["O", 0.0237, 0.6056, 0.8597], ["O", 0.7605, 0.0424, 0.9163], ["O", 0.2682, 0.4241, 0.8017], ["O", 0.8391, 0.6593, 0.6439], ["Al", 0.9885, 0.7279, 0.6663], ["Al", 0.6793, 0.1448, 0.9445], ["N", 0.4942, 0.4815, 0.9617], ["Al", 0.6759, 0.3524, 0.8841], ["Al", 0.0343, 0.7394, 0.8354], ["O", 0.8562, 0.1843, 0.7608], ["N", 0.5064, 0.1793, 0.8603], ["O", 0.2468, 0.9967, 0.7052], ["N", 0.0442, 0.109, 0.8087]]}, "structure_after_r2scan": {"lattice_angstrom": [[9.228, 5.328, 0.0], [-9.228, 5.328, 0.0], [0.0, 0.0, 45.093]], "sites_fractional": [["Si", 0.0031, 0.5046, 0.6075], ["Si", 0.1634, 0.8379, 0.6081], ["Si", 0.999, 0.0053, 0.6074], ["Si", 0.1688, 0.3368, 0.6068], ["Si", 0.3313, 0.6715, 0.6072], ["Si", 0.3311, 0.1678, 0.6085], ["Si", 0.4956, 0.4969, 0.6095], ["Si", 0.661, 0.8321, 0.608], ["Si", 0.5014, 0.0013, 0.6074], ["Si", 0.6668, 0.3316, 0.6077], ["Si", 0.8306, 0.6645, 0.6082], ["Si", 0.8312, 0.1672, 0.6071], ["C", 0.1664, 0.6727, 0.5935], ["C", 0.3327, 0.0019, 0.595], ["C", 0.1671, 0.1691, 0.5932], ["C", 0.3331, 0.504, 0.594], ["C", 0.4981, 0.8345, 0.5931], ["C", 0.4992, 0.3327, 0.5947], ["C", 0.6633, 0.6652, 0.5953], ["C", 0.8302, 0.9995, 0.5944], ["C", 0.6665, 0.1667, 0.5931], ["C", 0.8329, 0.4993, 0.594], ["C", 0.9969, 0.836, 0.5942], ["C", 0.9999, 0.3343, 0.5942], ["Si", 0.1667, 0.6682, 0.5519], ["Si", 0.3331, 0.0002, 0.5523], ["Si", 0.167, 0.1671, 0.5517], ["Si", 0.3336, 0.5009, 0.5521], ["Si", 0.4995, 0.8333, 0.5517], ["Si", 0.4997, 0.3331, 0.5524], ["Si", 0.6656, 0.6659, 0.5527], ["Si", 0.8325, 0.9995, 0.5521], ["Si", 0.6668, 0.1665, 0.5517], ["Si", 0.8331, 0.4996, 0.5522], ["Si", 0.9993, 0.8337, 0.5522], ["Si", 0.9999, 0.3334, 0.552], ["C", 0.1667, 0.5, 0.538], ["C", 0.3333, 0.8333, 0.538], ["C", 0.1667, 1.0, 0.538], ["C", 0.3333, 0.3333, 0.538], ["C", 0.5, 0.6667, 0.538], ["C", 0.5, 0.1667, 0.538], ["C", 0.6667, 0.5, 0.538], ["C", 0.8333, 0.8333, 0.538], ["C", 0.6667, 1.0, 0.538], ["C", 0.8333, 0.3333, 0.538], ["C", 0.0, 0.6667, 0.538], ["C", 0.0, 0.1667, 0.538], ["Si", 0.1667, 0.5, 0.496], ["Si", 0.3333, 0.8333, 0.496], ["Si", 0.1667, 1.0, 0.496], ["Si", 0.3333, 0.3333, 0.496], ["Si", 0.5, 0.6667, 0.496], ["Si", 0.5, 0.1667, 0.496], ["Si", 0.6667, 0.5, 0.496], ["Si", 0.8333, 0.8333, 0.496], ["Si", 0.6667, 1.0, 0.496], ["Si", 0.8333, 0.3333, 0.496], ["Si", 0.0, 0.6667, 0.496], ["Si", 0.0, 0.1667, 0.496], ["C", 0.1667, 0.6667, 0.4821], ["C", 0.3333, 0.0, 0.4821], ["C", 0.1667, 0.1667, 0.4821], ["C", 0.3333, 0.5, 0.4821], ["C", 0.5, 0.8333, 0.4821], ["C", 0.5, 0.3333, 0.4821], ["C", 0.6667, 0.6667, 0.4821], ["C", 0.8333, 0.0, 0.4821], ["C", 0.6667, 0.1667, 0.4821], ["C", 0.8333, 0.5, 0.4821], ["C", 0.0, 0.8333, 0.4821], ["C", 0.0, 0.3333, 0.4821], ["Si", 0.1667, 0.6667, 0.4402], ["Si", 0.3333, 0.0, 0.4402], ["Si", 0.1667, 0.1667, 0.4402], ["Si", 0.3333, 0.5, 0.4402], ["Si", 0.5, 0.8333, 0.4402], ["Si", 0.5, 0.3333, 0.4402], ["Si", 0.6667, 0.6667, 0.4402], ["Si", 0.8333, 0.0, 0.4402], ["Si", 0.6667, 0.1667, 0.4402], ["Si", 0.8333, 0.5, 0.4402], ["Si", 0.0, 0.8333, 0.4402], ["Si", 0.0, 0.3333, 0.4402], ["C", 1.0, 0.5, 0.4264], ["C", 0.1667, 0.8333, 0.4264], ["C", 0.0, 0.0, 0.4264], ["C", 0.1667, 0.3333, 0.4264], ["C", 0.3333, 0.6667, 0.4264], ["C", 0.3333, 0.1667, 0.4264], ["C", 0.5, 0.5, 0.4264], ["C", 0.6667, 0.8333, 0.4264], ["C", 0.5, 1.0, 0.4264], ["C", 0.6667, 0.3333, 0.4264], ["C", 0.8333, 0.6667, 0.4264], ["C", 0.8333, 0.1667, 0.4264], ["Si", 1.0, 0.5, 0.3844], ["Si", 0.1667, 0.8333, 0.3844], ["Si", 0.0, 0.0, 0.3844], ["Si", 0.1667, 0.3333, 0.3844], ["Si", 0.3333, 0.6667, 0.3844], ["Si", 0.3333, 0.1667, 0.3844], ["Si", 0.5, 0.5, 0.3844], ["Si", 0.6667, 0.8333, 0.3844], ["Si", 0.5, 1.0, 0.3844], ["Si", 0.6667, 0.3333, 0.3844], ["Si", 0.8333, 0.6667, 0.3844], ["Si", 0.8333, 0.1667, 0.3844], ["C", 0.1667, 0.6667, 0.3704], ["C", 0.3333, 0.0, 0.3704], ["C", 0.1667, 0.1667, 0.3704], ["C", 0.3333, 0.5, 0.3704], ["C", 0.5, 0.8333, 0.3704], ["C", 0.5, 0.3333, 0.3704], ["C", 0.6667, 0.6667, 0.3704], ["C", 0.8333, 0.0, 0.3704], ["C", 0.6667, 0.1667, 0.3704], ["C", 0.8333, 0.5, 0.3704], ["C", 0.0, 0.8333, 0.3704], ["C", 0.0, 0.3333, 0.3704], ["H", 0.1667, 0.6667, 0.3467], ["H", 0.3333, 0.0, 0.3467], ["H", 0.1667, 0.1667, 0.3467], ["H", 0.3333, 0.5, 0.3467], ["H", 0.5, 0.8333, 0.3467], ["H", 0.5, 0.3333, 0.3467], ["H", 0.6667, 0.6667, 0.3467], ["H", 0.8333, 0.0, 0.3467], ["H", 0.6667, 0.1667, 0.3467], ["H", 0.8333, 0.5, 0.3467], ["H", 0.0, 0.8333, 0.3467], ["H", 0.0, 0.3333, 0.3467], ["Si", 0.9993, 0.4973, 0.0011], ["Si", 0.1661, 0.8354, 0.9973], ["Si", 0.0033, 0.0025, 0.003], ["Si", 0.1696, 0.3348, 0.0004], ["Si", 0.3283, 0.6627, 0.9991], ["Si", 0.3333, 0.1671, 0.9985], ["Si", 0.5015, 0.4987, 0.9989], ["Si", 0.6694, 0.8282, 0.9995], ["Si", 0.5018, 0.9989, 0.9988], ["Si", 0.6693, 0.3269, 0.0004], ["Si", 0.8322, 0.6621, 0.9997], ["Si", 0.8342, 0.162, 0.002], ["C", 0.1649, 0.6675, 0.0133], ["C", 0.3342, 0.0003, 0.0122], ["C", 0.1712, 0.1695, 0.0145], ["C", 0.3351, 0.501, 0.0137], ["C", 0.4991, 0.8299, 0.012], ["C", 0.5019, 0.3302, 0.0125], ["C", 0.667, 0.6627, 0.0139], ["C", 0.8342, 0.9973, 0.0153], ["C", 0.667, 0.1624, 0.0146], ["C", 0.8329, 0.4959, 0.0144], ["C", 0.9999, 0.8319, 0.0132], ["C", 0.0012, 0.3316, 0.0141], ["Si", 0.1663, 0.6674, 0.0554], ["Si", 0.3333, 0.0002, 0.055], ["Si", 0.1683, 0.1678, 0.0561], ["Si", 0.334, 0.5007, 0.0555], ["Si", 0.4995, 0.8323, 0.055], ["Si", 0.5001, 0.3324, 0.0552], ["Si", 0.6664, 0.6658, 0.0556], ["Si", 0.833, 0.9992, 0.0565], ["Si", 0.6663, 0.1658, 0.0561], ["Si", 0.833, 0.4991, 0.056], ["Si", 1.0, 0.8325, 0.0555], ["Si", 0.0003, 0.3331, 0.056], ["C", 0.1667, 0.5, 0.0697], ["C", 0.3333, 0.8333, 0.0697], ["C", 0.1667, 1.0, 0.0697], ["C", 0.3333, 0.3333, 0.0697], ["C", 0.5, 0.6667, 0.0697], ["C", 0.5, 0.1667, 0.0697], ["C", 0.6667, 0.5, 0.0697], ["C", 0.8333, 0.8333, 0.0697], ["C", 0.6667, 1.0, 0.0697], ["C", 0.8333, 0.3333, 0.0697], ["C", 0.0, 0.6667, 0.0697], ["C", 0.0, 0.1667, 0.0697], ["Si", 0.1667, 0.5, 0.1117], ["Si", 0.3333, 0.8333, 0.1117], ["Si", 0.1667, 1.0, 0.1117], ["Si", 0.3333, 0.3333, 0.1117], ["Si", 0.5, 0.6667, 0.1117], ["Si", 0.5, 0.1667, 0.1117], ["Si", 0.6667, 0.5, 0.1117], ["Si", 0.8333, 0.8333, 0.1117], ["Si", 0.6667, 1.0, 0.1117], ["Si", 0.8333, 0.3333, 0.1117], ["Si", 0.0, 0.6667, 0.1117], ["Si", 0.0, 0.1667, 0.1117], ["C", 0.1667, 0.6667, 0.1257], ["C", 0.3333, 0.0, 0.1257], ["C", 0.1667, 0.1667, 0.1257], ["C", 0.3333, 0.5, 0.1257], ["C", 0.5, 0.8333, 0.1257], ["C", 0.5, 0.3333, 0.1257], ["C", 0.6667, 0.6667, 0.1257], ["C", 0.8333, 0.0, 0.1257], ["C", 0.6667, 0.1667, 0.1257], ["C", 0.8333, 0.5, 0.1257], ["C", 0.0, 0.8333, 0.1257], ["C", 0.0, 0.3333, 0.1257], ["Si", 0.1667, 0.6667, 0.1675], ["Si", 0.3333, 0.0, 0.1675], ["Si", 0.1667, 0.1667, 0.1675], ["Si", 0.3333, 0.5, 0.1675], ["Si", 0.5, 0.8333, 0.1675], ["Si", 0.5, 0.3333, 0.1675], ["Si", 0.6667, 0.6667, 0.1675], ["Si", 0.8333, 0.0, 0.1675], ["Si", 0.6667, 0.1667, 0.1675], ["Si", 0.8333, 0.5, 0.1675], ["Si", 0.0, 0.8333, 0.1675], ["Si", 0.0, 0.3333, 0.1675], ["C", 1.0, 0.5, 0.1814], ["C", 0.1667, 0.8333, 0.1814], ["C", 0.0, 0.0, 0.1814], ["C", 0.1667, 0.3333, 0.1814], ["C", 0.3333, 0.6667, 0.1814], ["C", 0.3333, 0.1667, 0.1814], ["C", 0.5, 0.5, 0.1814], ["C", 0.6667, 0.8333, 0.1814], ["C", 0.5, 1.0, 0.1814], ["C", 0.6667, 0.3333, 0.1814], ["C", 0.8333, 0.6667, 0.1814], ["C", 0.8333, 0.1667, 0.1814], ["Si", 1.0, 0.5, 0.2233], ["Si", 0.1667, 0.8333, 0.2233], ["Si", 0.0, 0.0, 0.2233], ["Si", 0.1667, 0.3333, 0.2233], ["Si", 0.3333, 0.6667, 0.2233], ["Si", 0.3333, 0.1667, 0.2233], ["Si", 0.5, 0.5, 0.2233], ["Si", 0.6667, 0.8333, 0.2233], ["Si", 0.5, 1.0, 0.2233], ["Si", 0.6667, 0.3333, 0.2233], ["Si", 0.8333, 0.6667, 0.2233], ["Si", 0.8333, 0.1667, 0.2233], ["C", 0.1667, 0.6667, 0.2373], ["C", 0.3333, 0.0, 0.2373], ["C", 0.1667, 0.1667, 0.2373], ["C", 0.3333, 0.5, 0.2373], ["C", 0.5, 0.8333, 0.2373], ["C", 0.5, 0.3333, 0.2373], ["C", 0.6667, 0.6667, 0.2373], ["C", 0.8333, 0.0, 0.2373], ["C", 0.6667, 0.1667, 0.2373], ["C", 0.8333, 0.5, 0.2373], ["C", 0.0, 0.8333, 0.2373], ["C", 0.0, 0.3333, 0.2373], ["H", 0.1667, 0.6667, 0.2611], ["H", 0.3333, 0.0, 0.2611], ["H", 0.1667, 0.1667, 0.2611], ["H", 0.3333, 0.5, 0.2611], ["H", 0.5, 0.8333, 0.2611], ["H", 0.5, 0.3333, 0.2611], ["H", 0.6667, 0.6667, 0.2611], ["H", 0.8333, 0.0, 0.2611], ["H", 0.6667, 0.1667, 0.2611], ["H", 0.8333, 0.5, 0.2611], ["H", 0.0, 0.8333, 0.2611], ["H", 0.0, 0.3333, 0.2611], ["O", 0.9974, 0.749, 0.7448], ["O", 0.5695, 0.7225, 0.6984], ["O", 0.7431, 0.8578, 0.7689], ["Ta", 0.9355, 0.9904, 0.8448], ["Al", 0.5067, 0.1863, 0.8178], ["Ta", 0.4434, 0.0003, 0.8813], ["O", 0.1723, 0.8197, 0.811], ["O", 0.4241, 0.5997, 0.7539], ["Al", 0.9593, 0.596, 0.7268], ["O", 0.0281, 0.5237, 0.6428], ["O", 0.3436, 0.2195, 0.7456], ["O", 0.6166, 0.5806, 0.7979], ["Al", 0.4123, 0.5817, 0.7147], ["Al", 0.3035, 0.6218, 0.8904], ["N", 0.9049, 0.4414, 0.7494], ["O", 0.2929, 0.6487, 0.9627], ["O", 0.308, 0.6509, 0.6964], ["Al", 0.9962, 0.5432, 0.7843], ["O", 0.6711, 0.3245, 0.8012], ["O", 0.3161, 0.1713, 0.9605], ["O", 0.1433, 0.6088, 0.9155], ["O", 0.8214, 0.4737, 0.9098], ["O", 0.5545, 0.9791, 0.6956], ["N", 0.6985, 0.8326, 0.9624], ["Al", 0.3296, 0.3329, 0.6656], ["O", 0.3549, 0.4057, 0.7028], ["O", 0.6355, 0.445, 0.8529], ["Al", 0.9833, 0.4833, 0.8938], ["Al", 0.7014, 0.5004, 0.8148], ["Al", 0.9412, 0.2993, 0.7254], ["O", 0.6672, 0.3097, 0.6436], ["O", 0.012, 0.0325, 0.6441], ["O", 0.961, 0.3931, 0.806], ["Ta", 0.8433, 0.9709, 0.9413], ["O", 0.1742, 0.3477, 0.964], ["O", 0.8253, 0.1444, 0.9654], ["Al", 0.0611, 0.9071, 0.7244], ["Al", 0.1598, 0.0125, 0.6692], ["Al", 0.1448, 0.5587, 0.6735], ["N", 0.7414, 0.8705, 0.8356], ["O", 0.9573, 0.9048, 0.9177], ["O", 0.0174, 0.025, 0.9666], ["Al", 0.7547, 0.2805, 0.7701], ["Ta", 0.9931, 0.188, 0.6704], ["Al", 0.4301, 0.3116, 0.8593], ["O", 0.4867, 0.3522, 0.901], ["O", 0.1367, 0.3559, 0.7427], ["O", 0.1899, 0.6251, 0.7772], ["O", 0.8326, 0.638, 0.9642], ["O", 0.6331, 0.1833, 0.9073], ["N", 0.0499, 0.0542, 0.7439], ["O", 0.1642, 0.1748, 0.6877], ["O", 0.6303, 0.0086, 0.8662], ["Ta", 0.6355, 0.1742, 0.6749], ["Ta", 0.4976, 0.808, 0.6733], ["O", 0.5, 0.207, 0.6942], ["O", 0.0055, 0.865, 0.8526], ["Al", 0.2063, 0.2434, 0.7272], ["O", 0.9979, 0.3338, 0.9142], ["O", 0.3836, 0.2509, 0.8184], ["O", 0.1707, 0.1855, 0.916], ["O", 0.6393, 0.8325, 0.6441], ["Ta", 0.3302, 0.8417, 0.7904], ["Ta", 0.3691, 0.3566, 0.9334], ["O", 0.3707, 0.8565, 0.8521], ["Al", 0.5788, 0.6967, 0.7795], ["Ta", 0.9108, 0.0398, 0.7707], ["Ta", 0.4148, 0.1075, 0.7313], ["Al", 0.8307, 0.491, 0.9482], ["O", 0.312, 0.1647, 0.6457], ["O", 0.3906, 0.8096, 0.9086], ["O", 0.2842, 0.4674, 0.9132], ["O", 0.4547, 0.6632, 0.8666], ["O", 0.9483, 0.1388, 0.8727], ["Al", 0.2213, 0.2589, 0.8186], ["Ta", 0.1517, 0.9995, 0.9326], ["O", 0.0569, 0.3778, 0.6891], ["O", 0.4712, 0.4718, 0.6449], ["O", 0.8345, 0.1664, 0.6444], ["O", 0.2451, 0.2799, 0.8597], ["O", 0.1766, 0.3362, 0.6439], ["Al", 0.2422, 0.4895, 0.7705], ["O", 0.1348, 0.4574, 0.868], ["N", 0.175, 0.8546, 0.9586], ["O", 0.9032, 0.1228, 0.7052], ["O", 0.785, 0.2731, 0.7005], ["O", 0.5155, 0.0117, 0.9626], ["O", 0.4788, 0.0222, 0.8042], ["O", 0.5915, 0.1813, 0.7506], ["O", 0.2773, 0.9888, 0.9045], ["Al", 0.1261, 0.2954, 0.8886], ["O", 0.3298, 0.919, 0.7539], ["O", 0.9913, 0.8639, 0.6877], ["O", 0.1485, 0.8521, 0.6453], ["O", 0.3287, 0.6837, 0.644], ["O", 0.6943, 0.3177, 0.9632], ["Al", 0.1305, 0.4601, 0.9416], ["O", 0.9904, 0.4866, 0.9638], ["Ta", 0.5479, 0.8252, 0.8431], ["Al", 0.7888, 0.152, 0.8853], ["Al", 0.2681, 0.7707, 0.9383], ["O", 0.5136, 0.0026, 0.6437], ["O", 0.8973, 0.6089, 0.8078], ["Al", 0.9926, 0.43, 0.8424], ["O", 0.8375, 0.3235, 0.8674], ["O", 0.0321, 0.6263, 0.6917], ["O", 0.4759, 0.7693, 0.8018], ["O", 0.011, 0.5945, 0.8592], ["O", 0.744, 0.0401, 0.9174], ["O", 0.2486, 0.413, 0.8026], ["O", 0.8369, 0.6574, 0.6438], ["Al", 0.9855, 0.7239, 0.6661], ["Al", 0.6734, 0.1387, 0.9437], ["N", 0.4902, 0.4786, 0.9615], ["Al", 0.6642, 0.3475, 0.8848], ["Al", 0.022, 0.7295, 0.8351], ["O", 0.8475, 0.1765, 0.7609], ["N", 0.4894, 0.1695, 0.8597], ["O", 0.2395, 0.9893, 0.7052], ["N", 0.0274, 0.0974, 0.8094]]}, "definitions": "The barrier for holes is the channel's valence edge less the insulator's, and that for electrons is the insulator's conduction edge less the channel's. By our own rule, the glass's valence edge passes over one filled level for every 20 anions, which in oxides usually puts it 0.2 to 0.7 eV under the highest, and with nitrogen can put it further. Its conduction edge passes over up to as many empty levels that are spread over fewer than ten atoms.", "run_times": ["r²SCAN and HSE06 on the channel's crystal (8 atoms): 8 s on 16 vCPUs (Intel Xeon).", "melt, quench and vibrations of the glass with PET-MAD, 6 runs (117 atoms): 2,170 to 2,951 s each on 4 vCPUs (AMD EPYC).", "r²SCAN relaxation of the glass in the DFT code, 6 runs (117 atoms): 241 to 539 s each on 16 vCPUs (AMD EPYC, Intel Xeon).", "levels of the glass in the DFT code, once with HSE06 and twice with dielectric-dependent PBE0, 6 runs (117 atoms): 189 to 455 s each on 16 vCPUs (AMD EPYC).", "melt and quench of the insulator on the channel with PET-MAD, 10 runs (288 atoms): 1,236 to 1,869 s each on 16 vCPUs (AMD EPYC).", "r²SCAN relaxation of the stack in the DFT code, 10 runs (384 atoms): 249 to 500 s each on 16 vCPUs (AMD EPYC, Intel Xeon)."]}